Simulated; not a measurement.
{"formula": "Li4Co3MnO8", "space_group": "P-1", "property": "relaxed structure and formation energy", "method": {"name": "r²SCAN+U (U = 2.3 eV on Co and 1.7 eV on Mn)", "program": "dft", "known_error": "On oxides and halides with a U in our tests, it missed measured formation enthalpies by 0.03 eV per atom and volumes by 1% on average. Its competing phases and elements may have used any of our builds. Put on one zero, their energies agreed within 0.13 meV per atom in nine of ten, but about one magnetic run in fifty ended in another state."}, "notes": ["A learned potential took the relaxation's first steps, and DFT finished it. No distortion of lower symmetry was looked for, except any that an order of spins or orbitals brings, so the crystal may be unstable against one.", "The hull is built from a list of measured and predicted phases of these elements, in the same method. Most of those were relaxed by a learned potential and then loosely by DFT, which in a few left the potential's cell as it was.", "The energies of the metals with a U, and of O₂, F₂ and Cl₂, each have a shift that is fitted to measured formation enthalpies.", "A label such as Li1 counts that element's sites, in the structure's order.", "The formation energy is relative to bcc Li, Co's fitted energy, Mn's fitted energy and O₂'s fitted energy.", "In our tests on oxides, the gap in r²SCAN with a U missed measured ones by 0.5 eV on average, and was about as often too wide as too narrow.", "r²SCAN+U can choose the wrong magnetic order, or give one to a crystal that really has none."], "caution": "Some of these results are doubtful; see the notes after them.", "values": {"formation_energy_eV_per_atom": -1.793, "energy_above_hull_meV_per_atom": 35, "band_gap_eV": 1.31, "density_g_per_cm3": 4.88, "volume_Å3_per_atom": 8.24, "magnetic_order": "antiferromagnetic", "kind_of_order_is_decided_in_this_method": true, "net_moment_μB_per_formula_unit": 0.0, "dimensions_of_bonding": 3, "is_polar": false, "nearest_neighbours_Å": {"Mn–O": 1.9, "Co–O": 1.92, "Li–O": 2.01}, "neighbours": {"Li1": "6 O at 2.01 to 2.14 Å [LiO₆ octahedron, angles 83 to 98°]", "Li2": "6 O at 2.07 to 2.26 Å [LiO₆ octahedron, angles 82 to 98°]", "Co1, Co2 and Co3": "6 O at 1.92 to 1.94 Å [CoO₆ octahedron, angles 84 to 96°]", "Mn": "6 O (2 at 1.90, 2 at 1.96 and 2 at 2.15 Å) [MnO₆ octahedron, uneven bonds, angles 85 to 95°]", "O1 and O4": "3 Co at 1.92 to 1.94 Å and 3 Li at 2.07 to 2.14 Å", "O2": "2 Co at 1.93 and 1.94 Å, 1 Mn at 1.96 Å and 3 Li (1 at 2.06, 1 at 2.08 and 1 at 2.26 Å)", "O3": "2 Mn at 1.90 and 2.15 Å, 1 Co at 1.94 Å and 3 Li (1 at 2.01, 1 at 2.08 and 1 at 2.11 Å)"}, "shortest_distances_of_other_pairs_Å": {"Li–Li": 2.8, "Co–Co": 2.81, "Co–Mn": 2.81, "Li–Co": 2.81, "Mn–Mn": 2.85, "Li–Mn": 2.88}, "lowest_mixture_of_other_formulas": [{"formula": "LiCoO2", "space_group": "R-3m", "share_of_atoms": 0.5, "formation_energy_eV_per_atom": -1.699, "structure_is_from": "the Materials Project"}, {"formula": "Li2MnO3", "space_group": "C2/m", "share_of_atoms": 0.375, "formation_energy_eV_per_atom": -2.198, "structure_is_from": "the Materials Project"}, {"formula": "CoO", "space_group": "P6_3mc", "share_of_atoms": 0.125, "formation_energy_eV_per_atom": -1.233, "structure_is_from": "the Materials Project"}], "energy_above_that_mixture_meV_per_atom": 35}, "structure": {"cell": {"a": 2.849, "b": 4.904, "c": 9.588, "alpha": 79.77, "beta": 88.59, "gamma": 88.79}, "sites": [["Li", "2i", -0.0148, 0.2471, 0.2486], ["Li", "2i", 0.4819, 0.7493, 0.2432], ["Co", "1a", 0, 0, 0], ["Co", "1e", 0.5, 0.5, 0], ["Co", "1f", 0.5, 0, 0.5], ["Mn", "1g", 0, 0.5, 0.5], ["O", "2i", -0.0108, 0.6295, 0.1074], ["O", "2i", 0.0113, 0.8769, 0.3894], ["O", "2i", 0.4534, 0.3612, 0.3804], ["O", "2i", 0.5096, 0.8714, 0.8927]], "relaxed_in": "r²SCAN+U (U = 2.3 eV on Co and 1.7 eV on Mn)", "before_relaxation": {"source": "a calculated one from the Materials Project", "space_group": "P-1", "cell": {"a": 2.941, "b": 5.062, "c": 9.853, "alpha": 79.58, "beta": 88.35, "gamma": 88.8}, "sites": [["Li", "2i", 0.0015, 0.2498, 0.2511], ["Li", "2i", 0.4965, 0.7516, 0.246], ["Co", "1a", 0, 0, 0], ["Co", "1e", 0.5, 0.5, 0], ["Co", "1f", 0.5, 0, 0.5], ["Mn", "1g", 0, 0.5, 0.5], ["O", "2i", 0.0041, 0.6306, 0.1171], ["O", "2i", 0.0196, 0.8778, 0.3944], ["O", "2i", 0.4641, 0.3614, 0.3863], ["O", "2i", 0.4908, 0.8688, 0.8842]]}}, "notes_on_the_results": {"notes": ["Through its 6 O, Li1 shares edges with 6 Li, 5 Co and 1 Mn, and corners with 3 Co and 3 Mn. Through its 6 O, Li2 shares edges with 6 Li, 4 Co and 2 Mn, and corners with 6 Co. Through their 6 O, Co1 and Co2 each share edges with 6 Li and 6 Co, and corners with 6 Li. Through its 6 O, Co3 shares edges with 6 Li, 2 Co and 4 Mn, and corners with 6 Li. Through its 6 O, Mn shares edges with 6 Li, 4 Co and 2 Mn, and corners with 6 Li.", "The CoO in the mixture lies 4 meV per atom below its usual form, which is in space group Fm-3m (COD 1533087).", "Another structure of this formula, one from the Materials Project in space group C2/m, lies 3 meV per atom below the crystal, which counts as a tie, and has nearly the same volume.", "Occupations of the d shells' natural orbitals, out of 1 for each spin, with U = 2.3 eV on Co and 1.7 eV on Mn: Co1, 1.00, 0.99 × 2, 0.33 × 2 in both spins; Co2, 1.00, 0.99 × 2, 0.33 × 2 in both spins; Co3, 1.00 × 2, 0.99, 0.34, 0.32 in both spins; Mn, majority 1.00 × 2, 0.99 × 2, 0.45 and minority 0.26, 0.17, 0.09 × 2, 0.06.", "The electrons with a U may settle in several states, and this is the lowest that a search found in this cell.", "Whether the band gap is direct is left open, since the calculated cell, of 32 atoms, is nearly 8 copies of a smaller one, whose bands it folds together."]}, "run_times": {"relaxation_and_ground_state": ["The learned potential PET-OMat, first guess at the structure, which DFT may not use (16 atoms): 8 s on 4 vCPUs (AMD EPYC).", "r²SCAN+U single point, 10 runs (16 atoms, spin-polarised): from 23 s (48 k-points, light settings) to 94 s (64 k-points) on 4 vCPUs (Intel Xeon), summing to 7.0 min.", "r²SCAN+U single point, 19 runs (spin-polarised): from 9 s (32 atoms, 24 k-points, light settings) to 3.1 min (32 atoms, 168 k-points) on 16 vCPUs, summing to 14 min.", "r²SCAN+U search for the lowest filling of the orbitals, 3 runs (spin-polarised, light settings): from 6.3 min (32 atoms, 12 k-points) to 16 min (16 atoms, 20 k-points) on 4 vCPUs (Intel Xeon), summing to 38 min.", "r²SCAN+U single point, 2 runs (16 atoms, 64 k-points, spin-polarised): 93 s to 2.1 min each on 4 vCPUs (Intel Xeon).", "r²SCAN+U relaxation, 4 runs (spin-polarised): from 33 s (16 atoms, 64 k-points, 5 steps) to 2.2 min (16 atoms, 288 k-points, 2 steps) on 16 vCPUs (Intel Xeon), summing to 4.7 min.", "r²SCAN+U single point with band energies, 2 runs (32 atoms, 168 k-points, spin-polarised): 3.1 min (bands at 14 k-points) and 5.7 min (bands at 146 k-points) on 16 vCPUs (Intel Xeon).", "Together these used 11 vCPU-hours."]}}